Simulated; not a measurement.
{"series": "Ce on Ti in cubic SrTiO₃", "what_changes": "the dopant's concentration, and with it the shape of its ordered array", "about": "These values are gathered from the members' own records, and the series may have further members that aren't given here. A pair of members is compared in the methods that have both. The methods disagree on it if two put it in opposite orders, each by more than any stated margin, and it's otherwise too close to tell if one is within that margin. Signs are counted likewise. A percentage is null where the mean size is within the margin. Agreement between methods doesn't show that they're right.", "quantities": [{"quantity": "free electrons for each dopant, with holes negative", "methods_and_checks": ["Plane-wave PAW calculations in VASP 6.6.1 (our patched build) of ordered supercells with the undoped lattice, on r²SCAN's structures (with rVV10 in a layered host), with no spin–orbit coupling. Our own script unfolds their bands onto the host's."], "members": [{"member": "3.7% of the Ti sites (6.2×10²⁰ cm⁻³)", "note": "Some starts went lower by distorting the host throughout the cell, and those forms weren't taken.", "r²SCAN": 0.0, "TASK": 0.0, "LAK": 0.0}, {"member": "6.25% of the Ti sites (1.0×10²¹ cm⁻³)", "note": "Some starts went lower by distorting the host throughout the cell, and those forms weren't taken.", "HSE06": 0.0, "r²SCAN": 0.0, "TASK": 0.0, "LAK": 0.0}, {"member": "12.5% of the Ti sites (2.1×10²¹ cm⁻³)", "note": "Some starts went lower by distorting the host throughout the cell, and those forms weren't taken. In HSE06, r²SCAN, TASK and LAK other states lie between the host's edges, so the cell's own gap is narrower.", "HSE06": 0.0, "r²SCAN": 0.0, "TASK": 0.0, "LAK": 0.0}], "agreement": {"margin": 0.15, "all methods": {"on_each_member's_sign": {"agree": 0, "disagree": 0, "too_close_to_tell": 3}, "on_each_pair's_order": {"agree": 0, "disagree": 0, "too_close_to_tell": 3}}, "TASK against r²SCAN": {"on_each_member's_sign": {"agree": 0, "disagree": 0, "too_close_to_tell": 3}, "on_each_pair's_order": {"agree": 0, "disagree": 0, "too_close_to_tell": 3}, "mean_difference": 0.0, "mean_absolute_difference_as_percent_of_the_mean_size": null, "mean_absolute_difference_in_changes_between_members_as_percent_of_their_mean_size": null}, "LAK against r²SCAN": {"on_each_member's_sign": {"agree": 0, "disagree": 0, "too_close_to_tell": 3}, "on_each_pair's_order": {"agree": 0, "disagree": 0, "too_close_to_tell": 3}, "mean_difference": 0.0, "mean_absolute_difference_as_percent_of_the_mean_size": null, "mean_absolute_difference_in_changes_between_members_as_percent_of_their_mean_size": null}, "HSE06 against r²SCAN": {"on_each_member's_sign": {"agree": 0, "disagree": 0, "too_close_to_tell": 2}, "on_each_pair's_order": {"agree": 0, "disagree": 0, "too_close_to_tell": 1}, "mean_difference": 0.0, "mean_absolute_difference_as_percent_of_the_mean_size": null, "mean_absolute_difference_in_changes_between_members_as_percent_of_their_mean_size": null}}}, {"quantity": "the gap between the cell's own filled and empty bands, at the undoped lattice, in eV", "methods_and_checks": ["Plane-wave PAW calculations in VASP 6.6.1 (our patched build) of ordered supercells with the undoped lattice, on r²SCAN's structures (with rVV10 in a layered host), with no spin–orbit coupling. Our own script unfolds their bands onto the host's. It's over the k-points that were run, and counts the dopant's own bands. It's negative where they overlap, and isn't given where the carriers are clearly free or a band is partly filled."], "members": [{"member": "3.7% of the Ti sites (6.2×10²⁰ cm⁻³)", "note": "Some starts went lower by distorting the host throughout the cell, and those forms weren't taken.", "r²SCAN": 2.327, "TASK": 2.753, "LAK": 2.537}, {"member": "6.25% of the Ti sites (1.0×10²¹ cm⁻³)", "note": "Some starts went lower by distorting the host throughout the cell, and those forms weren't taken.", "HSE06": 3.41, "r²SCAN": 2.368, "TASK": 2.797, "LAK": 2.585}, {"member": "12.5% of the Ti sites (2.1×10²¹ cm⁻³)", "note": "Some starts went lower by distorting the host throughout the cell, and those forms weren't taken. In HSE06, r²SCAN, TASK and LAK other states lie between the host's edges, so the cell's own gap is narrower.", "HSE06": 3.428, "r²SCAN": 2.332, "TASK": 2.687, "LAK": 2.55}], "agreement": {"margin": 0.01, "all methods": {"on_each_member's_sign": {"agree": 3, "disagree": 0}, "on_each_pair's_order": {"agree": 1, "disagree": 2}}, "TASK against r²SCAN": {"on_each_member's_sign": {"agree": 3, "disagree": 0}, "on_each_pair's_order": {"agree": 2, "disagree": 0, "too_close_to_tell": 1}, "mean_difference": 0.403, "mean_absolute_difference_as_percent_of_the_mean_size": 17.2, "mean_absolute_difference_in_changes_between_members_as_percent_of_their_mean_size": 180.5}, "LAK against r²SCAN": {"on_each_member's_sign": {"agree": 3, "disagree": 0}, "on_each_pair's_order": {"agree": 2, "disagree": 0, "too_close_to_tell": 1}, "mean_difference": 0.215, "mean_absolute_difference_as_percent_of_the_mean_size": 9.2, "mean_absolute_difference_in_changes_between_members_as_percent_of_their_mean_size": 19.5}, "HSE06 against r²SCAN": {"on_each_member's_sign": {"agree": 2, "disagree": 0}, "on_each_pair's_order": {"agree": 0, "disagree": 1}, "mean_difference": 1.07, "mean_absolute_difference_as_percent_of_the_mean_size": 45.5, "mean_absolute_difference_in_changes_between_members_as_percent_of_their_mean_size": 150.0}}}, {"quantity": "the change in the gap between the host's band edges, at the undoped lattice, in eV", "methods_and_checks": ["Plane-wave PAW calculations in VASP 6.6.1 (our patched build) of ordered supercells with the undoped lattice, on r²SCAN's structures (with rVV10 in a layered host), with no spin–orbit coupling. Our own script unfolds their bands onto the host's. None of these functionals has the carriers' dynamical screening, which narrows a real doped crystal's gap, and only the hybrid has part of their exchange. The gap's narrowing by carriers missed our check: for Si in β-Ga₂O₃ and Zn in GaAs, HSE06 gave only about 12% of that inferred from measurements, and the meta-GGAs about 5%. For 11 isovalent dopants in tetrahedral hosts and In₂O₃, HSE06's change of gap, with the lattice free, always had the measured sign, and a median error of 0.02 eV, or 18% (15 to 34% in the meta-GGAs). It missed our check on the differences between one host's dopants. The array's shape matters. For 147 dopants in two shapes of cell, scaled to one concentration, r²SCAN's change of gap differed by a median of 0.012 eV (28% of it), and for one in ten by over 0.04 eV, or more than its own size. The edges are the host's own, at R and at Γ, and each is the mean of any states that the dopant splits, at one k-point of the cell. Its own states, a split-off one or another valley may lie further into the gap."], "members": [{"member": "3.7% of the Ti sites (6.2×10²⁰ cm⁻³)", "note": "Some starts went lower by distorting the host throughout the cell, and those forms weren't taken.", "r²SCAN": 0.052, "TASK": 0.054, "LAK": 0.054}, {"member": "6.25% of the Ti sites (1.0×10²¹ cm⁻³)", "note": "Some starts went lower by distorting the host throughout the cell, and those forms weren't taken.", "HSE06": 0.108, "r²SCAN": 0.094, "TASK": 0.098, "LAK": 0.097}, {"member": "12.5% of the Ti sites (2.1×10²¹ cm⁻³)", "note": "Some starts went lower by distorting the host throughout the cell, and those forms weren't taken. In HSE06, r²SCAN, TASK and LAK other states lie between the host's edges, so the cell's own gap is narrower.", "HSE06": 0.19, "r²SCAN": 0.164, "TASK": 0.174, "LAK": 0.168}], "agreement": {"margin": 0.01, "all methods": {"on_each_member's_sign": {"agree": 3, "disagree": 0}, "on_each_pair's_order": {"agree": 3, "disagree": 0}}, "TASK against r²SCAN": {"on_each_member's_sign": {"agree": 3, "disagree": 0}, "on_each_pair's_order": {"agree": 3, "disagree": 0}, "mean_difference": 0.00533, "mean_absolute_difference_as_percent_of_the_mean_size": 5.2, "mean_absolute_difference_in_changes_between_members_as_percent_of_their_mean_size": 7.1}, "LAK against r²SCAN": {"on_each_member's_sign": {"agree": 3, "disagree": 0}, "on_each_pair's_order": {"agree": 3, "disagree": 0}, "mean_difference": 0.003, "mean_absolute_difference_as_percent_of_the_mean_size": 2.9, "mean_absolute_difference_in_changes_between_members_as_percent_of_their_mean_size": 1.8}, "HSE06 against r²SCAN": {"on_each_member's_sign": {"agree": 2, "disagree": 0}, "on_each_pair's_order": {"agree": 1, "disagree": 0}, "mean_difference": 0.02, "mean_absolute_difference_as_percent_of_the_mean_size": 15.5, "mean_absolute_difference_in_changes_between_members_as_percent_of_their_mean_size": 17.1}}}, {"quantity": "the change in the gap once the lattice is free, in eV", "methods_and_checks": ["Plane-wave PAW calculations in VASP 6.6.1 (our patched build) of ordered supercells with the undoped lattice, on r²SCAN's structures (with rVV10 in a layered host), with no spin–orbit coupling. Our own script unfolds their bands onto the host's. None of these functionals has the carriers' dynamical screening, which narrows a real doped crystal's gap, and only the hybrid has part of their exchange. The gap's narrowing by carriers missed our check: for Si in β-Ga₂O₃ and Zn in GaAs, HSE06 gave only about 12% of that inferred from measurements, and the meta-GGAs about 5%. For 11 isovalent dopants in tetrahedral hosts and In₂O₃, HSE06's change of gap, with the lattice free, always had the measured sign, and a median error of 0.02 eV, or 18% (15 to 34% in the meta-GGAs). It missed our check on the differences between one host's dopants. The array's shape matters. For 147 dopants in two shapes of cell, scaled to one concentration, r²SCAN's change of gap differed by a median of 0.012 eV (28% of it), and for one in ten by over 0.04 eV, or more than its own size. The edges are the host's own, at R and at Γ, and each is the mean of any states that the dopant splits, at one k-point of the cell. Its own states, a split-off one or another valley may lie further into the gap. To that is added the undoped host's change of gap, in r²SCAN, under the strain that would free the doped cell."], "members": [{"member": "3.7% of the Ti sites (6.2×10²⁰ cm⁻³)", "note": "Some starts went lower by distorting the host throughout the cell, and those forms weren't taken.", "r²SCAN": 0.018, "TASK": 0.02, "LAK": 0.021}, {"member": "6.25% of the Ti sites (1.0×10²¹ cm⁻³)", "note": "Some starts went lower by distorting the host throughout the cell, and those forms weren't taken.", "HSE06": 0.053, "r²SCAN": 0.039, "TASK": 0.043, "LAK": 0.042}, {"member": "12.5% of the Ti sites (2.1×10²¹ cm⁻³)", "note": "Some starts went lower by distorting the host throughout the cell, and those forms weren't taken. In HSE06, r²SCAN, TASK and LAK other states lie between the host's edges, so the cell's own gap is narrower.", "HSE06": 0.072, "r²SCAN": 0.046, "TASK": 0.056, "LAK": 0.051}], "agreement": {"margin": 0.01, "all methods": {"on_each_member's_sign": {"agree": 3, "disagree": 0}, "on_each_pair's_order": {"agree": 2, "disagree": 0, "too_close_to_tell": 1}}, "TASK against r²SCAN": {"on_each_member's_sign": {"agree": 3, "disagree": 0}, "on_each_pair's_order": {"agree": 2, "disagree": 0, "too_close_to_tell": 1}, "mean_difference": 0.00533, "mean_absolute_difference_as_percent_of_the_mean_size": 15.5, "mean_absolute_difference_in_changes_between_members_as_percent_of_their_mean_size": 28.6}, "LAK against r²SCAN": {"on_each_member's_sign": {"agree": 3, "disagree": 0}, "on_each_pair's_order": {"agree": 2, "disagree": 0, "too_close_to_tell": 1}, "mean_difference": 0.00367, "mean_absolute_difference_as_percent_of_the_mean_size": 10.7, "mean_absolute_difference_in_changes_between_members_as_percent_of_their_mean_size": 7.1}, "HSE06 against r²SCAN": {"on_each_member's_sign": {"agree": 2, "disagree": 0}, "on_each_pair's_order": {"agree": 0, "disagree": 0, "too_close_to_tell": 1}, "mean_difference": 0.02, "mean_absolute_difference_as_percent_of_the_mean_size": 47.1, "mean_absolute_difference_in_changes_between_members_as_percent_of_their_mean_size": null}}}, {"quantity": "the lattice's mean linear strain over the dopants' density, in Å³", "methods_and_checks": ["r²SCAN in VASP 6.6.1 (our patched build): the stress of an ordered supercell, relaxed at the undoped lattice, over the host's stiffness. Against measured lattices, for 17 dopants in Si, Ge, diamond, GaAs, GaSb and two oxides, the median error in the strain over the dopants' density was 0.25 Å³, or 9%, with every sign right, which passed our check. In those oxides, Nb's in SrTiO₃ was 1% too large, and Sn's in In₂O₃ 37% too small. It has no layered host."], "members": [{"member": "3.7% of the Ti sites (6.2×10²⁰ cm⁻³)", "note": "Some starts went lower by distorting the host throughout the cell, and those forms weren't taken.", "r²SCAN": 7.99}, {"member": "6.25% of the Ti sites (1.0×10²¹ cm⁻³)", "note": "Some starts went lower by distorting the host throughout the cell, and those forms weren't taken.", "r²SCAN": 7.77}, {"member": "12.5% of the Ti sites (2.1×10²¹ cm⁻³)", "note": "Some starts went lower by distorting the host throughout the cell, and those forms weren't taken. In HSE06, r²SCAN, TASK and LAK other states lie between the host's edges, so the cell's own gap is narrower.", "r²SCAN": 8.33}]}]}